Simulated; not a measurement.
{"formula": "C13H14N2O5S", "space_group": "P-1", "property": "electric field gradients and quadrupole couplings", "method": {"name": "r²SCAN+rVV10", "program": "dft", "known_error": "In our tests on 74 crystals, 83 quadrupole couplings of various elements lay typically 10% from the measured ones, and within 25% four times in five, though small ones can be far off."}, "notes": ["The gradients are for atoms at rest. Vzz is the tensor's principal value of largest size. A coupling is the size of eQVzz/h, for the isotope's tabulated quadrupole moment Q (Stone, IAEA, INDC(NDS)-0833, 2021). A site's number counts its element's sites in the structure's order.", "Our tests had no ²H, and no ¹⁴N in a molecule. Where water or a CH₃, NH₃ or NH₄ group turns, a measured coupling is an average, and can be far smaller.", "The remaining notes are on the crystal's structure and ground state.", "In a crystal of molecules, the gap in r²SCAN+rVV10 was typically 35 to 45% narrower than by G₀W₀ in our tests."], "caution": "Some of these results are doubtful; see the notes after them.", "structure": {"cell": {"a": 7.291, "b": 8.841, "c": 11.132, "alpha": 92.5, "beta": 107.89, "gamma": 97.27}, "sites": [["C", "2i", 0.0641, 0.3013, 0.4451], ["C", "2i", 0.1595, 0.7792, 0.1709], ["C", "2i", 0.1714, 0.7098, 0.0614], ["C", "2i", 0.1917, 0.9399, 0.1933], ["C", "2i", 0.1965, 0.0199, 0.3071], ["C", "2i", 0.2158, 0.7994, 0.9695], ["C", "2i", 0.232, 0.0261, 0.0989], ["C", "2i", 0.238, 0.1755, 0.3231], ["C", "2i", 0.2446, 0.9591, 0.9879], ["C", "2i", 0.2604, 0.2632, 0.2213], ["C", "2i", 0.3192, 0.2973, 0.7177], ["C", "2i", 0.3529, 0.3833, 0.8432], ["C", "2i", 0.4203, 0.3046, 0.5263], ["H", "2i", 0.0258, 0.7967, 0.5355], ["H", "2i", -0.0104, 0.3406, 0.3537], ["H", "2i", 0.093, 0.3933, 0.5194], ["H", "2i", 0.1305, 0.7113, 0.2435], ["H", "2i", 0.151, 0.5862, 0.0451], ["H", "2i", 0.1718, 0.956, 0.3831], ["H", "2i", 0.2743, 0.8014, 0.8118], ["H", "2i", 0.2305, 0.4464, 0.8352], ["H", "2i", 0.2989, 1.003, 0.7014], ["H", "2i", 0.2761, 0.0295, 0.9175], ["H", "2i", 0.3544, 0.303, 0.9149], ["H", "2i", 0.3778, 0.8592, 0.6568], ["H", "2i", 0.4857, 0.466, 0.8717], ["H", "2i", 0.4646, 0.5509, 0.3118], ["O", "2i", 0.2067, 0.1764, 0.682], ["O", "2i", 0.2286, 0.7263, 0.8656], ["O", "2i", 0.2594, 0.1821, 0.1135], ["O", "2i", 0.2779, 0.4024, 0.2213], ["O", "2i", 0.3598, 0.9133, 0.7301], ["N", "2i", 0.2476, 0.2579, 0.4385], ["N", "2i", 0.4203, 0.3653, 0.6438], ["S", "2i", 0.3643, 0.7001, 0.4977]], "relaxed_in": "r²SCAN+rVV10", "starting_structure": "a measured one from the Crystallography Open Database"}, "values": {"sites": {"C1": {"Vzz_1e21_V_per_m2": 3.75, "asymmetry": 0.09}, "C2": {"Vzz_1e21_V_per_m2": 3.31, "asymmetry": 0.27}, "C3": {"Vzz_1e21_V_per_m2": 2.06, "asymmetry": 0.39}, "C4": {"Vzz_1e21_V_per_m2": 1.39, "asymmetry": 0.42}, "C5": {"Vzz_1e21_V_per_m2": 4.11, "asymmetry": 0.05}, "C6": {"Vzz_1e21_V_per_m2": -3.55, "asymmetry": 0.42}, "C7": {"Vzz_1e21_V_per_m2": -3.99, "asymmetry": 0.33}, "C8": {"Vzz_1e21_V_per_m2": 2.42, "asymmetry": 0.41}, "C9": {"Vzz_1e21_V_per_m2": 1.07, "asymmetry": 0.08}, "C10": {"Vzz_1e21_V_per_m2": -3.44, "asymmetry": 0.37}, "C11": {"Vzz_1e21_V_per_m2": 3.94, "asymmetry": 0.7}, "C12": {"Vzz_1e21_V_per_m2": 1.16, "asymmetry": 0.4}, "C13": {"Vzz_1e21_V_per_m2": 2.18, "asymmetry": 0.8}, "H1": {"Vzz_1e21_V_per_m2": 2.78, "asymmetry": 0.09, "isotope": "2H", "quadrupole_coupling_size_MHz": 0.192, "highest_NQR_line_MHz": 0.148}, "H2": {"Vzz_1e21_V_per_m2": 2.68, "asymmetry": 0.09, "isotope": "2H", "quadrupole_coupling_size_MHz": 0.185, "highest_NQR_line_MHz": 0.143}, "H3": {"Vzz_1e21_V_per_m2": 2.8, "asymmetry": 0.08, "isotope": "2H", "quadrupole_coupling_size_MHz": 0.193, "highest_NQR_line_MHz": 0.149}, "H4": {"Vzz_1e21_V_per_m2": 2.83, "asymmetry": 0.06, "isotope": "2H", "quadrupole_coupling_size_MHz": 0.196, "highest_NQR_line_MHz": 0.15}, "H5": {"Vzz_1e21_V_per_m2": 2.87, "asymmetry": 0.07, "isotope": "2H", "quadrupole_coupling_size_MHz": 0.199, "highest_NQR_line_MHz": 0.152}, "H6": {"Vzz_1e21_V_per_m2": 2.83, "asymmetry": 0.05, "isotope": "2H", "quadrupole_coupling_size_MHz": 0.195, "highest_NQR_line_MHz": 0.149}, "H7": {"Vzz_1e21_V_per_m2": 2.39, "asymmetry": 0.2, "isotope": "2H", "quadrupole_coupling_size_MHz": 0.165, "highest_NQR_line_MHz": 0.132}, "H8": {"Vzz_1e21_V_per_m2": 2.74, "asymmetry": 0.04, "isotope": "2H", "quadrupole_coupling_size_MHz": 0.19, "highest_NQR_line_MHz": 0.144}, "H9": {"Vzz_1e21_V_per_m2": 3.62, "asymmetry": 0.12, "isotope": "2H", "quadrupole_coupling_size_MHz": 0.25, "highest_NQR_line_MHz": 0.195}, "H10": {"Vzz_1e21_V_per_m2": 2.9, "asymmetry": 0.1, "isotope": "2H", "quadrupole_coupling_size_MHz": 0.2, "highest_NQR_line_MHz": 0.155}, "H11": {"Vzz_1e21_V_per_m2": 2.81, "asymmetry": 0.04, "isotope": "2H", "quadrupole_coupling_size_MHz": 0.194, "highest_NQR_line_MHz": 0.148}, "H12": {"Vzz_1e21_V_per_m2": 3.54, "asymmetry": 0.12, "isotope": "2H", "quadrupole_coupling_size_MHz": 0.245, "highest_NQR_line_MHz": 0.191}, "H13": {"Vzz_1e21_V_per_m2": 2.75, "asymmetry": 0.06, "isotope": "2H", "quadrupole_coupling_size_MHz": 0.19, "highest_NQR_line_MHz": 0.145}, "H14": {"Vzz_1e21_V_per_m2": 2.84, "asymmetry": 0.21, "isotope": "2H", "quadrupole_coupling_size_MHz": 0.196, "highest_NQR_line_MHz": 0.158}, "O1": {"Vzz_1e21_V_per_m2": -15.5, "asymmetry": 0.22, "isotope": "17O", "quadrupole_coupling_size_MHz": 9.58, "highest_NQR_line_MHz": 2.85}, "O2": {"Vzz_1e21_V_per_m2": 13.9, "asymmetry": 0.43, "isotope": "17O", "quadrupole_coupling_size_MHz": 8.63, "highest_NQR_line_MHz": 2.5}, "O3": {"Vzz_1e21_V_per_m2": 15.2, "asymmetry": 0.1, "isotope": "17O", "quadrupole_coupling_size_MHz": 9.44, "highest_NQR_line_MHz": 2.83}, "O4": {"Vzz_1e21_V_per_m2": -13.7, "asymmetry": 0.35, "isotope": "17O", "quadrupole_coupling_size_MHz": 8.48, "highest_NQR_line_MHz": 2.49}, "O5": {"Vzz_1e21_V_per_m2": -13.9, "asymmetry": 0.77, "isotope": "17O", "quadrupole_coupling_size_MHz": 8.59, "highest_NQR_line_MHz": 2.36}, "N1": {"Vzz_1e21_V_per_m2": -8.34, "asymmetry": 0.05, "Vzz_axis": "at 85° to its shortest bond (to C)", "isotope": "14N", "quadrupole_coupling_size_MHz": 4.12, "highest_NQR_line_MHz": 3.15}, "N2": {"Vzz_1e21_V_per_m2": -6.81, "asymmetry": 0.59, "Vzz_axis": "at 81° to the line to its nearest atom, an H", "isotope": "14N", "quadrupole_coupling_size_MHz": 3.36, "highest_NQR_line_MHz": 3.02}, "S": {"Vzz_1e21_V_per_m2": 19.7, "asymmetry": 0.86, "isotope": "33S", "quadrupole_coupling_size_MHz": 33.0, "highest_NQR_line_MHz": 18.4}}}, "ground_state": {"method": "r²SCAN+rVV10", "program": "dft", "energy_above_hull_meV_per_atom": 199, "magnetic_order": "none"}, "notes_on_the_results": {"notes": ["By Löwdin's projections, N1's p orbital along the axis of Vzz holds 1.53 electrons, and the two across it 1.18 each on average; N2's p orbital along the axis of Vzz holds 1.58 electrons, and the two across it 1.24 each on average. These counts move charge from anions to cations, so they compare only between sites with like neighbours, and to about 0.03 electron. In our tests such counts followed large changes of a gradient, but not always those of about 10%.", "Where the asymmetry is near 1, Vzz's sign and axis say little.", "The remaining notes are on the crystal's structure and ground state.", "Its volume ends 7% smaller than in the measured structure from which it began. The calculation leaves out thermal and zero-point expansion."]}, "run_times": {"this_property": ["r²SCAN+rVV10 single point with electric field gradients (70 atoms, 60 k-points): 16 s on 16 vCPUs (AMD EPYC).", "r²SCAN+rVV10 single point (70 atoms, 60 k-points): 44 s on 16 vCPUs (AMD EPYC).", "Together these used 16 vCPU-minutes."]}}